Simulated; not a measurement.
{"formula": "LaZnSbO", "space_group": "R-3m", "property": "Bader charges", "method": {"name": "r²SCAN, with Bader's analysis of the density", "program": "our DFT code", "known_error": "In our tests on over 100 crystals, our DFT code's and VASP's mean charges of an element differed by 0.01 e in the median, and by about 0.3 e at most, in perchlorates, where our DFT code's match a calculation with all the electrons."}, "notes": ["A Bader charge is not an oxidation state: in a salt it's usually smaller, and in an alloy it also counts how the atoms share the space.", "Our own script averages the atoms' charges, and gives any maximum of the density on a bond between two like atoms of a non-metal or metalloid to those atoms.", "The values leave out spin–orbit coupling.", "The remaining notes are on the crystal's structure and ground state.", "With spin–orbit coupling a gap in r²SCAN is usually too narrow, so it needn't be nearer the real one than the gap without."], "caution": "The crystal's structure or ground state is in some doubt; see the notes after the results.", "values": {"mean_charges_e": {"La": 1.96, "Zn": 0.37, "Sb": -0.96, "O": -1.38}, "mean_basin_volumes_Å3": {"La": 21.3, "Zn": 16.4, "Sb": 34.3, "O": 16.5}}, "structure": {"cell": {"a": 4.271, "c": 33.594}, "sites": [["La", "6c", 0, 0, 0.1233], ["Zn", "6c", 0, 0, 0.3051], ["Sb", "6c", 0, 0, 0.388], ["O", "6c", 0, 0, 0.1921]], "relaxed_in": "r²SCAN", "starting_structure": "a guess, made by putting other elements into a structure that a learned potential had relaxed, and scaling its cell"}, "ground_state": {"method": "r²SCAN", "program": "our DFT code", "energy_above_hull_meV_per_atom": 79, "magnetic_order": "none"}, "notes_on_the_results": {"notes": ["The remaining notes are on the crystal's structure and ground state.", "The crystal lies 79 meV per atom above another structure of this formula, one from the Materials Project in space group P4/nmm.", "In r²SCAN, a gap as narrow as this crystal's is often half the real one, or less."]}, "run_times": {"this_property": ["Our DFT code, r²SCAN single point with Bader charges (8 atoms, 338 k-points): 14 s on 4 vCPUs (AMD EPYC)."]}}